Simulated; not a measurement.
{"formula": "C20H22F4O6S2", "space_group": "C2", "property": "electric field gradients and quadrupole couplings", "method": {"name": "r²SCAN+rVV10", "program": "dft", "known_error": "In our tests on 74 crystals, 83 quadrupole couplings of various elements lay typically 10% from the measured ones, and within 25% four times in five, though small ones can be far off."}, "notes": ["The gradients are for atoms at rest. Vzz is the tensor's principal value of largest size. A coupling is the size of eQVzz/h, for the isotope's tabulated quadrupole moment Q (Stone, IAEA, INDC(NDS)-0833, 2021). A site's number counts its element's sites in the structure's order.", "Our tests had no ²H. Where water or a CH₃, NH₃ or NH₄ group turns, a measured coupling is an average, and can be far smaller.", "The remaining notes are on the crystal's structure and ground state.", "In a crystal of molecules, the gap in r²SCAN+rVV10 was typically 35 to 45% narrower than by G₀W₀ in our tests."], "caution": "Some of these results are doubtful; see the notes after them.", "structure": {"cell": {"a": 24.088, "b": 5.489, "c": 7.87, "beta": 96.44}, "sites": [["C", "4c", 0.0099, -0.0184, 0.0947], ["C", "4c", 0.0438, 0.2035, 0.1533], ["C", "4c", 0.0688, 0.1819, 0.3367], ["C", "4c", 0.159, 0.4053, 0.6645], ["C", "4c", 0.169, 0.1893, 0.7551], ["C", "4c", 0.1735, 0.7216, 0.1353], ["C", "4c", 0.2027, 0.5609, 0.6349], ["C", "4c", 0.2236, 0.1315, 0.8181], ["C", "4c", 0.2318, 0.7849, 0.2073], ["C", "4c", 0.2432, 1, 0.3007], ["H", "4c", 0.0176, 0.3654, 0.1386], ["H", "4c", 0.0257, 0.9666, 0.831], ["H", "4c", 0.0383, 0.1109, 0.4158], ["H", "4c", 0.1056, 0.0646, 0.349], ["H", "4c", 0.1346, 0.0711, 0.777], ["H", "4c", 0.1496, 0.6488, 0.2339], ["H", "4c", 0.1509, 0.8817, 0.0826], ["H", "4c", 0.1731, 0.583, 0.0357], ["H", "4c", 0.1942, 0.7301, 0.5661], ["H", "4c", 0.2093, 0.124, 0.3202], ["H", "4c", 0.2319, 0.965, 0.8905], ["O", "4c", 0.0523, 0.3392, 0.6714], ["O", "4c", 0.0847, 0.4268, 0.3921], ["O", "4c", 0.0858, 0.7491, 0.5953], ["S", "4c", 0.0903, 0.489, 0.5904], ["F", "4c", 0.0428, 0.773, 0.1276], ["F", "4c", 0.0872, 0.2348, 0.0499]], "relaxed_in": "r²SCAN+rVV10", "starting_structure": "a measured one from the Crystallography Open Database"}, "values": {"sites": {"C1": {"Vzz_1e21_V_per_m2": 5.33, "asymmetry": 0.22}, "C2": {"Vzz_1e21_V_per_m2": 5.46, "asymmetry": 0.27}, "C3": {"Vzz_1e21_V_per_m2": 5.21, "asymmetry": 0.24}, "C4": {"Vzz_1e21_V_per_m2": -2.1, "asymmetry": 0.19}, "C5": {"Vzz_1e21_V_per_m2": 3.44, "asymmetry": 0.24}, "C6": {"Vzz_1e21_V_per_m2": 0.9, "asymmetry": 0.22}, "C7": {"Vzz_1e21_V_per_m2": 3.15, "asymmetry": 0.19}, "C8": {"Vzz_1e21_V_per_m2": 2.74, "asymmetry": 0.07}, "C9": {"Vzz_1e21_V_per_m2": 3.64, "asymmetry": 0.13}, "C10": {"Vzz_1e21_V_per_m2": 2.59, "asymmetry": 0.17}, "H1": {"Vzz_1e21_V_per_m2": 2.59, "asymmetry": 0.04, "isotope": "2H", "quadrupole_coupling_size_MHz": 0.179, "highest_NQR_line_MHz": 0.136}, "H2": {"Vzz_1e21_V_per_m2": 2.56, "asymmetry": 0.05, "isotope": "2H", "quadrupole_coupling_size_MHz": 0.177, "highest_NQR_line_MHz": 0.135}, "H3": {"Vzz_1e21_V_per_m2": 2.7, "asymmetry": 0.1, "isotope": "2H", "quadrupole_coupling_size_MHz": 0.186, "highest_NQR_line_MHz": 0.144}, "H4": {"Vzz_1e21_V_per_m2": 2.71, "asymmetry": 0.09, "isotope": "2H", "quadrupole_coupling_size_MHz": 0.187, "highest_NQR_line_MHz": 0.144}, "H5": {"Vzz_1e21_V_per_m2": 2.83, "asymmetry": 0.06, "isotope": "2H", "quadrupole_coupling_size_MHz": 0.196, "highest_NQR_line_MHz": 0.15}, "H6": {"Vzz_1e21_V_per_m2": 2.74, "asymmetry": 0.02, "isotope": "2H", "quadrupole_coupling_size_MHz": 0.189, "highest_NQR_line_MHz": 0.143}, "H7": {"Vzz_1e21_V_per_m2": 2.77, "asymmetry": 0.03, "isotope": "2H", "quadrupole_coupling_size_MHz": 0.191, "highest_NQR_line_MHz": 0.145}, "H8": {"Vzz_1e21_V_per_m2": 2.79, "asymmetry": 0.04, "isotope": "2H", "quadrupole_coupling_size_MHz": 0.193, "highest_NQR_line_MHz": 0.147}, "H9": {"Vzz_1e21_V_per_m2": 2.86, "asymmetry": 0.06, "isotope": "2H", "quadrupole_coupling_size_MHz": 0.198, "highest_NQR_line_MHz": 0.151}, "H10": {"Vzz_1e21_V_per_m2": 2.85, "asymmetry": 0.07, "isotope": "2H", "quadrupole_coupling_size_MHz": 0.197, "highest_NQR_line_MHz": 0.151}, "H11": {"Vzz_1e21_V_per_m2": 2.86, "asymmetry": 0.07, "isotope": "2H", "quadrupole_coupling_size_MHz": 0.198, "highest_NQR_line_MHz": 0.152}, "O1": {"Vzz_1e21_V_per_m2": 11.2, "asymmetry": 0.1, "Vzz_axis": "towards a neighbouring S", "isotope": "17O", "quadrupole_coupling_size_MHz": 6.92, "highest_NQR_line_MHz": 2.07}, "O2": {"Vzz_1e21_V_per_m2": 17.0, "asymmetry": 0.8, "Vzz_axis": "at 32° to its shortest bond (to C)", "isotope": "17O", "quadrupole_coupling_size_MHz": 10.5, "highest_NQR_line_MHz": 2.87}, "O3": {"Vzz_1e21_V_per_m2": 11.5, "asymmetry": 0.13, "Vzz_axis": "towards a neighbouring S", "isotope": "17O", "quadrupole_coupling_size_MHz": 7.14, "highest_NQR_line_MHz": 2.13}, "S": {"Vzz_1e21_V_per_m2": 7.31, "asymmetry": 0.02, "isotope": "33S", "quadrupole_coupling_size_MHz": 12.3, "highest_NQR_line_MHz": 6.13}, "F1": {"Vzz_1e21_V_per_m2": 28.6, "asymmetry": 0.03}, "F2": {"Vzz_1e21_V_per_m2": 28.3, "asymmetry": 0.02}}}, "ground_state": {"method": "r²SCAN+rVV10", "program": "dft", "energy_above_hull_meV_per_atom": 248, "magnetic_order": "none"}, "notes_on_the_results": {"notes": ["By Löwdin's projections, O1's p orbital along the axis of Vzz holds 1.47 electrons, and the two across it 1.74 each on average; O2's p orbital along the axis of Vzz holds 1.30 electrons, and the two across it 1.76 each on average; O3's p orbital along the axis of Vzz holds 1.46 electrons, and the two across it 1.75 each on average. These counts move charge from anions to cations, so they compare only between sites with like neighbours, and to about 0.03 electron. In our tests such counts followed large changes of a gradient, but not always those of about 10%.", "Where the asymmetry is near 1, Vzz's sign and axis say little.", "The remaining notes are on the crystal's structure and ground state.", "Its volume ends 7% smaller than in the measured structure from which it began. The calculation leaves out thermal and zero-point expansion."]}, "run_times": {"this_property": ["r²SCAN+rVV10 single point with electric field gradients (54 atoms, 80 k-points): 26 s on 16 vCPUs (AMD EPYC).", "r²SCAN+rVV10 single point (54 atoms, 80 k-points): 43 s on 16 vCPUs (Intel Xeon).", "Together these used 18 vCPU-minutes."]}}